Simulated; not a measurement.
{"formula": "ZrTiAu4", "space_group": "P4/mmm", "property": "Mössbauer parameters", "of": {"nucleus": "197Au"}, "method": {"name": "r²SCAN", "program": "dft", "known_error": "Those of linear gold(I) were 11 to 38% too small, and those of square-planar gold(III) up to 1.9 mm/s off, most of all where the measured one is near zero. These runs use the DFT code's usual PAW data, as the ground state did."}, "notes": ["The hyperfine field rests on the calculated magnetic order, leaves out its orbital and dipolar parts, which can be as large, and isn't given as a value. It has hardly been tested at this nucleus, and may be several times off.", "Spin–orbit coupling is left out, which can move the gradients at and beside Au. In our tests it moved some heavy elements' by next to nothing, and Bi's in Bi₂Se₃ by over half.", "The gradients are those of the magnetic state, whose order, uneven filling of the orbitals or slight distortion can give a site a gradient or an asymmetry that the structure's symmetry forbids.", "The line was fitted to shifts from −1.47 to +2.45 mm/s, so one outside that range may be further off.", "The remaining notes are on the crystal's structure and ground state.", "r²SCAN can give a metal moments that are too large, or that the real one lacks, and can choose the wrong order."], "values": {"sites": {"Au1": {"isomer_shift_mm_per_s": null, "quadrupole_splitting_mm_per_s": -1.21, "Vzz_1e21_V_per_m2": -11.4, "asymmetry": 0, "Vzz_axis": "along c (along its bonds to Au and Zr)", "contact_hyperfine_field_T": null}, "Au2": {"isomer_shift_mm_per_s": null, "quadrupole_splitting_mm_per_s": -0.33, "Vzz_1e21_V_per_m2": -3.07, "asymmetry": 0, "Vzz_axis": "along c (along its bonds to Au and Ti)", "contact_hyperfine_field_T": null}}}, "structure": {"cell": {"a": 3.511, "c": 8.697}, "sites": [["Zr", "1a", 0, 0, 0], ["Ti", "1d", 0.5, 0.5, 0.5], ["Au", "2g", 0, 0, 0.3393], ["Au", "2h", 0.5, 0.5, 0.1734]], "relaxed_in": "r²SCAN", "starting_structure": "a calculated one from the Alexandria database"}, "ground_state": {"method": "r²SCAN", "program": "dft", "energy_above_hull_meV_per_atom": 12, "magnetic_order": "ferromagnetic"}, "notes_on_the_results": {"notes": ["The parameters are for atoms at rest. Velocities are for the γ ray of 77.3 keV. The splitting has the sign of eQVzz, for the ground level's tabulated quadrupole moment Q of +547 mb (Stone, IAEA, INDC(NDS)-0833, 2021). A site's number counts its element's sites in the structure's order.", "At Au1 the isomer shift comes out as +3.48 mm/s.", "At Au1 the calculation gives a contact hyperfine field of −25.3 T, counted as positive along the crystal's net spin moment.", "At Au2 the isomer shift comes out as +4.16 mm/s.", "At Au2 the calculation gives a contact hyperfine field of +8.4 T, counted as positive along the crystal's net spin moment.", "By Löwdin's projections in the DFT code, Au1's d orbitals hold 9.62 electrons, and dxy + dx²−y² − (dxz + dyz)/2 − dz² is +0.05, with z along the axis of Vzz; Au2's d orbitals hold 9.58 electrons, and dxy + dx²−y² − (dxz + dyz)/2 − dz² is +0.04, with z along the axis of Vzz. These counts move charge from anions to cations, so they compare only between sites with like neighbours, and to about 0.03 electron. A positive imbalance makes Vzz more positive, but uneven p orbitals, which aren't counted, often outweigh it.", "The isomer shift is against a source in Pt, from the density at the nucleus by a straight line that is fitted to the measured shifts of 12 sites. It misses those by nearly a fifth of their range, so the shift isn't given as a value."]}, "run_times": {"this_property": ["r²SCAN single point with electric field gradients (6 atoms, 3,888 k-points, spin-polarised): 61 s on 16 vCPUs (Intel Xeon).", "r²SCAN single point with electric field gradients on a coarser k-mesh as a check (6 atoms, 1,620 k-points, spin-polarised): 48 s on 4 vCPUs (Intel Xeon).", "r²SCAN single point (6 atoms, 784 k-points, spin-polarised): 44 s on 4 vCPUs (AMD EPYC).", "Together these used 22 vCPU-minutes."]}}